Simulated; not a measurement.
{"title": "Infrared bands before and after a step. SnH₄(g) → SnH₃* + H*, at neighbouring atoms of two dimers in one row (bare Si and bare Ge) on Si(001)-2×1", "sort": "dissociative adsorption", "process": "epitaxy on Si from the vapour, or its doping, pretreatment or contamination", "equation": "SnH₄(g) → SnH₃* + H*", "surface": "Si(001)-2×1: rows of dimers, eight to a cell. It is clean. The site is neighbouring atoms of two dimers in one row (Si and Ge), which are bare. In the equation, * marks a group on the surface.", "molecules": ["stannane"], "series": [{"series": "dissociative adsorption, as the reaction changes (crystal: Si; face: (001)-2×1; cover of the other sites: none; at neighbouring atoms of two dimers in one row (bare Si and bare Ge))", "what_changes": "the reaction", "here": "SnH₄(g) → SnH₃* + H*"}, {"series": "dissociative adsorption, as the site's atoms change (reaction: SnH₄(g) → SnH₃* + H*; crystal: Si; face: (001)-2×1; cover of the other sites: none; site: neighbouring atoms of two dimers in one row)", "what_changes": "the site's atoms", "here": "at neighbouring atoms of two dimers in one row (bare Si and bare Ge)"}, {"series": "dissociative adsorption, as the site changes (reaction: SnH₄(g) → SnH₃* + H*; crystal: Si; face: (001)-2×1; cover of the other sites: none; site's atoms: Si and Ge)", "what_changes": "the site", "here": "at neighbouring atoms of two dimers in one row (bare Si and bare Ge)"}], "method": {"structures": "The slab has 7 atomic layers, and was built at the bulk's r²SCAN+rVV10 lattice constants. Its lowest two layers are held, as is the underside's ending of H. The top's reconstruction and cover were chosen, and weren't tested against others. A learned potential (or in a few steps a rule) proposed the step's product, and r²SCAN+rVV10 in our DFT code relaxed it and the surface before the step. Lower forms may exist. The periodic cell is 15.37 by 15.37 Å at 90°, with about 10 Å of vacuum along z. For this record each method relaxed all but the 64 held atoms again, in that same cell, by our quasi-Newton optimiser on VASP's forces, to 0.015 eV/Å unless a doubt says otherwise.", "dft": "Plane-wave PAW DFT in VASP 6.6.1, with a cutoff of 520 eV, the single k-point (0.25, 0.25), Gaussian smearing of 0.02 eV, a dipole correction, and no spin unless a note says so. A value is r²SCAN+rVV10's unless it names another method.", "vibrations": "Each method's force constants are from central differences of its forces, at ±0.03 Å, or ±0.015 Å for an H on C, N, O, F or another H. Only the atoms whose positions are listed move: the added and the reacting groups, some other groups whose bond to H the step stretches, shortens or turns, and some of the atoms that hold them. The others are held in place, and atoms that a translation of the slab relates share their constants.", "bands": "A band gathers nearby modes with one assignment, and gives their summed intensity and their mean wavenumber, weighted by the intensities of r²SCAN+rVV10's modes. Another method's modes, and those with every moving H replaced by D, are matched by overlap, and left out where that is poor. Modes under 300 cm⁻¹ aren't given, nor the slab's own, nor most that are dark because like groups move out of phase. A band's coupling is the kinetic energy that the held neighbours would have as free masses, as a share of its own. It's stated from 4%, where the band is less sure, and the band is left out from 8%, or from 30% for a ligand's own motion. Some that are given still lie among the slab's own phonons, and would mix with them.", "assignments": "Our code makes the assignments, by each bond's share of the potential energy and the bends' kinetic energies. Shares are rough for bends, and for bonds in a ring or a bridge, so a name with a share under half is unsure too. “On” lists a group's bonded neighbours, and a dash says nothing of a bond's order. Symmetric and antisymmetric compare a bridge's bonds to like atoms, and otherwise the like bonds of the atom that is named first. A force constant is the Cartesian one between the bond's two atoms, along the bond, and not a valence one.", "intensities": "An intensity is the usual double-harmonic one, per mole of cells, for only the named directions of the field. The normal one is from the slope of the whole cell's dipole, so it includes the slab's screening, and is that for a field in the vacuum. That slope is found from the forces in fields of ±0.1 V/Å. The in-plane one sums both directions, from PBEsol's Born charges by perturbation theory, with no dipole correction. These are rough on so few k-points, and what their sum misses zero by is taken off the slab's own heavy atoms. ", "anharmonicity": "“With anharmonicity” is an estimate for stretches of H, which takes each bond as a Morse oscillator whose exponent is from DFT's forces at ±0.06 Å, with one exponent for all of a carbon's H. It's rough for hydrogen-bonded groups."}, "known_errors": ["Against 31 measured bands of groups on semiconductors, r²SCAN+rVV10's wavenumbers (with anharmonicity for stretches of H, and otherwise harmonic) are a median 0.6% off, or 12 cm⁻¹, with 12 too high. 30 are within 6%, and the worst is 7% off. Of 23 differences of 20 cm⁻¹ or more between like bands, 23 have the right sign, and their median error is 30%. That passed our marks, which were a median of 2.5%, nine in ten within 6%, four signs in five, and differences to 50%.", "Intensities weren't checked on surfaces. In 21 measured bands of 8 small gases, r²SCAN+rVV10's are a median 18% off, and lie between 0.7 and 1.6 times the measured ones, which are themselves unsure by 10 to 20%.", "On 10 structures, letting one more shell of atoms move moved the bands above 1200 cm⁻¹ by a median of under 0.1% (at most 0.9%), and moved or split the lower ones by a median 0.7% (at most 7.4%). The former's intensities of over 10 km/mol changed by a median of under 1% (at most 87%).", "On 10 structures, a cutoff of 800 eV with finer grids (or on a metal a finer k-mesh and semicore shells) moved the bands above 1200 cm⁻¹ by a median 0.4% (at most 0.9%), and moved or split the lower ones by a median 0.2% (at most 2.1%). The former's intensities of over 10 km/mol changed by a median 3% (at most 25%).", "Wavenumbers are unscaled, and are for this one structure at rest, with its periodic images moving in phase. Overtones, Fermi resonances, line widths, temperature, other conformers and sites, and coupling to groups that are held are all left out."], "after_the_step": {"moving_atoms": "SnGeSiH₄", "modes_given": "11 of 21", "bands": [{"assignment": "Si–H stretch of SiH on three Si", "at": "Si11", "modes": 1, "harmonic_per_cm": {"r²SCAN+rVV10": 2166, "rev-vdW-DF2": 2088, "PBEsol": 2103}, "with_anharmonicity_per_cm": 2085, "harmonic_with_D_per_cm": 1558, "normal_intensity_km_per_mol": {"r²SCAN+rVV10": 10, "rev-vdW-DF2": 11, "PBEsol": 8.3}, "in_plane_intensity_km_per_mol": {"PBEsol": 18}, "bond_Å": {"r²SCAN+rVV10": 1.49, "rev-vdW-DF2": 1.504, "PBEsol": 1.504}, "force_constant_eV_per_Å2": 16.3}, {"assignment": "antisymmetric Sn–H stretch of SnH₂ on Ge", "at": "Sn145", "modes": 1, "harmonic_per_cm": {"r²SCAN+rVV10": 1898, "rev-vdW-DF2": 1812, "PBEsol": 1846}, "with_anharmonicity_per_cm": 1832, "harmonic_with_D_per_cm": 1349, "normal_intensity_km_per_mol": {"r²SCAN+rVV10": 4.2, "rev-vdW-DF2": 3.0, "PBEsol": 2.3}, "in_plane_intensity_km_per_mol": {"PBEsol": 280}, "bond_Å": {"r²SCAN+rVV10": 1.717, "rev-vdW-DF2": 1.734, "PBEsol": 1.724}, "force_constant_eV_per_Å2": 12.7}, {"assignment": "symmetric Sn–H stretch of SnH₂ on Ge", "at": "Sn145", "modes": 1, "harmonic_per_cm": {"r²SCAN+rVV10": 1870, "rev-vdW-DF2": 1779, "PBEsol": 1816}, "with_anharmonicity_per_cm": 1804, "harmonic_with_D_per_cm": 1326, "normal_intensity_km_per_mol": {"r²SCAN+rVV10": 63, "rev-vdW-DF2": 70, "PBEsol": 62}, "in_plane_intensity_km_per_mol": {"PBEsol": 150}, "bond_Å": {"r²SCAN+rVV10": 1.719, "rev-vdW-DF2": 1.736, "PBEsol": 1.725}, "force_constant_eV_per_Å2": 12.6}, {"assignment": "antisymmetric stretch of H on Si and Sn", "at": "H149", "modes": 1, "harmonic_per_cm": {"r²SCAN+rVV10": 1394, "rev-vdW-DF2": 1341, "PBEsol": 1321}, "harmonic_with_D_per_cm": 986, "normal_intensity_km_per_mol": {"r²SCAN+rVV10": 94, "rev-vdW-DF2": 76, "PBEsol": 75}, "in_plane_intensity_km_per_mol": {"PBEsol": 5700}}, {"assignment": "scissor of SnH₂ on Ge", "at": "Sn145", "modes": 1, "harmonic_per_cm": {"r²SCAN+rVV10": 674, "rev-vdW-DF2": 652, "PBEsol": 647}, "harmonic_with_D_per_cm": 480, "normal_intensity_km_per_mol": {"r²SCAN+rVV10": 62, "rev-vdW-DF2": 58, "PBEsol": 55}, "in_plane_intensity_km_per_mol": {"PBEsol": 230}}, {"assignment": "bend of H on Si and Sn", "at": "H149", "modes": 1, "harmonic_per_cm": {"r²SCAN+rVV10": 664, "rev-vdW-DF2": 637, "PBEsol": 624}, "harmonic_with_D_per_cm": 470, "normal_intensity_km_per_mol": {"r²SCAN+rVV10": 0.5, "rev-vdW-DF2": 0.3, "PBEsol": 0.1}, "in_plane_intensity_km_per_mol": {"PBEsol": 35}}, {"assignment": "bend of SiH on three Si", "at": "Si11", "modes": 2, "harmonic_per_cm": {"r²SCAN+rVV10": 606, "rev-vdW-DF2": 582, "PBEsol": 570}, "range_per_cm": [593, 608], "harmonic_with_D_per_cm": 449, "normal_intensity_km_per_mol": {"r²SCAN+rVV10": 0.2, "rev-vdW-DF2": 0.2, "PBEsol": 0.1}, "in_plane_intensity_km_per_mol": {"PBEsol": 790}}, {"assignment": "bend of H on Si and Sn", "at": "H149", "coupling_percent": 6, "modes": 1, "harmonic_per_cm": {"r²SCAN+rVV10": 550, "rev-vdW-DF2": 524, "PBEsol": 532}, "harmonic_with_D_per_cm": 390, "normal_intensity_km_per_mol": {"r²SCAN+rVV10": 1.8, "rev-vdW-DF2": 1.4, "PBEsol": 2.2}, "in_plane_intensity_km_per_mol": {"PBEsol": 1900}}, {"assignment": "wag of SnH₂ on Ge", "at": "Sn145", "modes": 1, "harmonic_per_cm": {"r²SCAN+rVV10": 440, "rev-vdW-DF2": 419, "PBEsol": 424}, "harmonic_with_D_per_cm": 315, "normal_intensity_km_per_mol": {"r²SCAN+rVV10": 22, "rev-vdW-DF2": 17, "PBEsol": 14}, "in_plane_intensity_km_per_mol": {"PBEsol": 2100}}, {"assignment": "rock of SnH₂ on Ge", "at": "Sn145", "share_percent": 65, "mixed_with": "torsion of SnH₂ on Ge (20%)", "modes": 1, "harmonic_per_cm": {"r²SCAN+rVV10": 389, "rev-vdW-DF2": 366, "PBEsol": 365}, "harmonic_with_D_per_cm": 278, "normal_intensity_km_per_mol": {"r²SCAN+rVV10": 0.0, "rev-vdW-DF2": 0.0, "PBEsol": 0.0}, "in_plane_intensity_km_per_mol": {"PBEsol": 11}}], "agreement": "rev-vdW-DF2's wavenumbers lie a mean 4.4% below r²SCAN+rVV10's, and it agrees on the order of 10 of 10 pairs of bands 20 to 200 cm⁻¹ apart. PBEsol's wavenumbers lie a mean 4.3% below r²SCAN+rVV10's, and it agrees on the order of 10 of 10 pairs of bands 20 to 200 cm⁻¹ apart.", "positions_Å": "Si11 8.38 7.69 13.67; Ge15 8.21 11.56 13.71; Sn145 6.21 11.52 15.50; H146 8.02 7.68 15.12; H147 5.90 10.08 16.38; H148 5.89 12.87 16.51; H149 4.35 11.54 14.76"}, "difference_spectrum": {"about": "r²SCAN+rVV10's harmonic spectrum of the moving groups alone, after the step less before, for a field along the normal, with Gaussian lines 20 cm⁻¹ wide at half height. These are its largest peaks above 950 cm⁻¹ that come from the bands given, each as the km/mol of one line of the same height. A band that only shifts makes a loss beside a gain, though one of the two can be too low or too weak to be listed. Gases aren't included. Nor are any groups that were held, whose intensities can change by as much or more, as an adsorbate screens or turns them.", "peaks": [{"per_cm": 2166, "gain": 10, "mostly": "Si–H stretch of SiH on three Si"}, {"per_cm": 1870, "gain": 63, "mostly": "symmetric Sn–H stretch of SnH₂ on Ge"}, {"per_cm": 1394, "gain": 94, "mostly": "antisymmetric stretch of H on Si and Sn"}]}, "notes": ["No bands were calculated before the step, where the reacting site has only bare atoms."], "run_times": ["r²SCAN+rVV10 relaxation in VASP, after a rough warm-up in PBEsol (149 atoms): 1,125 s on 32 vCPUs (AMD EPYC).", "r²SCAN+rVV10 force constants and dipole derivatives by finite differences in VASP, after a rough warm-up in PBEsol, 2 runs (149 atoms): 9,725 to 14,782 s each on 32 vCPUs (AMD EPYC).", "r²SCAN+rVV10 forces in two fields along the normal in VASP, after a rough warm-up in PBEsol (149 atoms): 1,814 s on 32 vCPUs (AMD EPYC).", "rev-vdW-DF2 relaxation in VASP, after a rough warm-up in PBEsol (149 atoms): 1,184 s on 16 vCPUs (AMD EPYC).", "rev-vdW-DF2 force constants and dipole derivatives by finite differences in VASP, after a rough warm-up in PBEsol (149 atoms): 14,098 s on 16 vCPUs (AMD EPYC).", "rev-vdW-DF2 forces in two fields along the normal in VASP, after a rough warm-up in PBEsol (149 atoms): 1,228 s on 16 vCPUs (AMD EPYC).", "PBEsol relaxation in VASP, after a rough warm-up in PBEsol (149 atoms): 1,488 s on 16 vCPUs (AMD EPYC).", "PBEsol force constants and dipole derivatives by finite differences in VASP, after a rough warm-up in PBEsol (149 atoms): 7,534 s on 16 vCPUs (AMD EPYC).", "PBEsol Born charges by perturbation theory in VASP, after a rough warm-up in PBEsol (149 atoms): 3,286 s on 16 vCPUs (AMD EPYC).", "PBEsol forces in two fields along the normal in VASP, after a rough warm-up in PBEsol (149 atoms): 810 s on 16 vCPUs (AMD EPYC)."]}